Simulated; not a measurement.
{"formula": "LaInSb2", "space_group": "P4/mmm", "property": "orbital make-up of the electronic states", "method": {"name": "r²SCAN+rVV10, with Löwdin's projections of the states", "program": "our DFT code", "known_error": "In our tests on 61 crystals, our DFT code and VASP agreed within 0.05 eV on a centre and 1 point on a share nine times in ten, but another choice of orbitals often changes a share by 10 to 60% of itself, and typically moves a centre by 0.1 eV, or by 0.3 for an early metal's d and 0.7 for a metal's p."}, "notes": ["Our DFT code projects the states on free atoms' orbitals, made orthogonal by Löwdin's method, and our own script averages over energy, so counts and shares are approximate.", "A shell's centre is the mean energy of the middle 80% of its filled states, over all its element's atoms, and its marks are the means around their 10% and 90% points. Its count includes its share of the bonds, so a formally empty shell has one too.", "Energies are from the Fermi level, and states are counted down to −12 eV, or −17 for La 5d, In 5s, In 5p, Sb 5s and Sb 5p. A shell may have gaps between its marks, so its centre is a mean and needn't be a level. Weight in a distant band can pull a mark far out, and the centre too.", "Densities of states are of both spins, and are converged to about 5%, except beside narrow peaks and in dips. Those at the Fermi level are averaged over about 0.1 eV, so beside a steep edge they take in its tail.", "The rest of the states lies in shells that aren't named, such as most elements' outer s, or in no orbital, as between the atoms. Most metals' empty p shells aren't projected on, so their neighbours' counts and shares take in part of that weight.", "The d shell of La is wide enough to take in part of the neighbours' states, so its weight in the filled states and at the Fermi level can be too high.", "The f shell of La is empty in the free atom, so its count is mixed in from other states, and its weight in the filled states and at the Fermi level depends much on the projection.", "These states are calculated without spin–orbit coupling, which would split In 5p and Sb 5p."], "structure": {"cell": {"a": 4.979, "c": 4.454}, "sites": [["La", "1a", 0, 0, 0], ["In", "1c", 0.5, 0.5, 0], ["Sb", "2e", 0, 0.5, 0.5]], "relaxed_in": "r²SCAN+rVV10", "starting_structure": "a calculated one from the Alexandria database"}, "values": {"filled_shells": {"La 5d": {"electrons_per_atom": 2.3, "centre_eV": -3.12, "lower_mark_eV": null, "upper_mark_eV": -0.6}, "La 4f": {"electrons_per_atom": 0.3, "centre_eV": -1.23, "lower_mark_eV": -4.1, "upper_mark_eV": -0.2}, "In 5s": {"electrons_per_atom": 1.4, "centre_eV": -4.92, "lower_mark_eV": -7.8, "upper_mark_eV": -0.9}, "In 5p": {"electrons_per_atom": 1.7, "centre_eV": null, "lower_mark_eV": null, "upper_mark_eV": -0.7}, "Sb 5s": {"electrons_per_atom": 1.6, "centre_eV": -9.18, "lower_mark_eV": -10.6, "upper_mark_eV": -4.5}, "Sb 5p": {"electrons_per_atom": 3.2, "centre_eV": -2.76, "lower_mark_eV": -5.5, "upper_mark_eV": -0.7}}, "states_at_the_fermi_level_per_eV_per_atom": 0.51, "mean_states_per_eV_per_atom_in_ranges_from_the_fermi_level": {"−1.5 to 0 eV": 0.51, "−0.3 to 0 eV": 0.5, "0 to 0.3 eV": 0.58, "0 to 1.5 eV": 0.52}, "shares_at_the_fermi_level_percent": {"Sb 5p": 46, "La 5d": 19, "In 5p": 13, "La 4f": 9, "In 5s": 6, "Sb 5s": 3, "the rest": 4}, "states_at_the_fermi_level_per_eV_per_atom_of_its_element": {"La 5d": 0.39, "La 4f": 0.18, "In 5s": 0.13, "In 5p": 0.26, "Sb 5s": 0.029, "Sb 5p": 0.47}}, "ground_state": {"method": "r²SCAN+rVV10", "program": "our DFT code", "energy_above_hull_meV_per_atom": 139, "magnetic_order": "none"}, "notes_on_the_results": {"notes": ["Part of In 5p lies far down, among the s bands, which pull its lower mark down to −10.0 eV, and can pull its centre too, which comes out at −3.65 eV, so neither is given as a value.", "Part of La 5d lies far down, among the s bands, which pull its lower mark down to −8.5 eV, so that isn't given as a value.", "Within 1.5 eV of the Fermi level the density of states, per eV and atom and averaged over about 0.1 eV, is highest (0.62) at +0.25 eV. Within 1.5 eV of the Fermi level it is lowest (0.39) at +0.70 eV."]}, "run_times": {"this_property": ["Our DFT code, r²SCAN+rVV10 single point with density of states (4 atoms, 392 k-points, 2,535-point k-mesh for the density of states): 28 s on 4 vCPUs (Intel Xeon)."]}}